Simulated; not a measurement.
{"formula": "PdGaAl", "space_group": "I4mm", "property": "relaxed structure and formation energy", "method": {"name": "r²SCAN", "program": "dft", "known_error": "On alloys and other crystals with few anions or none in our tests, it missed measured formation enthalpies by 0.05 eV per atom and volumes by 1.5% on average. Its competing phases and elements may have used any of our builds. Put on one zero, their energies agreed within 0.13 meV per atom in nine of ten, but about one magnetic run in fifty ended in another state."}, "notes": ["A learned potential took the relaxation's first steps, and DFT finished it. No distortion of lower symmetry was looked for, except any that an order of spins or orbitals brings, so the crystal may be unstable against one.", "The hull is built from a list of measured and predicted phases of these elements, in the same method. Most of those were relaxed by a learned potential and then loosely by DFT, which in a few left the potential's cell as it was.", "In our tests the cohesive energies of 22 transition metals missed by 0.4 eV per atom on average, and a compound carries its elements' errors in proportion.", "The states at the Fermi level are averaged over about 0.1 eV.", "The formation energy is relative to fcc Pd (ferromagnetic in r²SCAN, unlike the real metal; the moments lower that metal by about 10 meV per Pd atom), α-Ga and fcc Al.", "Our list of phases has no other structure of this formula, so none was compared."], "values": {"formation_energy_eV_per_atom": -0.503, "energy_above_hull_meV_per_atom": 115, "cohesive_energy_eV_per_atom": 4.01, "band_gap_eV": 0.0, "states_at_fermi_level_per_eV_per_atom": 0.22, "unenhanced_sommerfeld_coefficient_mJ_per_K2_per_mol_of_atoms": 0.52, "density_g_per_cm3": 7.51, "volume_Å3_per_atom": 14.98, "magnetic_order": "none", "dimensions_of_bonding": 3, "is_polar": true, "nearest_neighbours_Å": {"Ga–Al": 2.61, "Pd–Ga": 2.68}, "neighbours": {"Pd": "5 Ga (1 at 2.68 and 4 at 2.72 Å) and 5 Al (4 at 2.69 and 1 at 2.74 Å)", "Ga": "5 Al (1 at 2.61 and 4 at 2.75 Å) and 5 Pd (1 at 2.68 and 4 at 2.72 Å)", "Al": "5 Ga (1 at 2.61 and 4 at 2.75 Å) and 5 Pd (4 at 2.69 and 1 at 2.74 Å)"}, "shortest_distances_of_other_pairs_Å": {"Pd–Pd": 3.34, "Ga–Ga": 3.34, "Al–Al": 3.34}, "lowest_mixture_of_other_formulas": [{"formula": "PdAl", "space_group": "P2_13", "share_of_atoms": 0.667, "formation_energy_eV_per_atom": -0.926, "structure_is_from": "the Materials Project"}, {"formula": "Ga", "share_of_atoms": 0.333}], "energy_above_that_mixture_meV_per_atom": 115}, "structure": {"cell": {"a": 3.344, "c": 8.035}, "sites": [["Pd", "2a", 0, 0, 0], ["Ga", "2a", 0, 0, 0.3334], ["Al", "2a", 0, 0, 0.6586]], "relaxed_in": "r²SCAN", "before_relaxation": {"source": "a calculated one from the Alexandria database", "space_group": "I4mm", "cell": {"a": 3.38, "c": 8.111}, "sites": [["Pd", "2a", 0, 0, 0], ["Ga", "2a", 0, 0, 0.333], ["Al", "2a", 0, 0, 0.6582]]}}, "notes_on_the_results": {"notes": ["No lower state came from starting with parallel spins."]}, "run_times": {"relaxation_and_ground_state": ["The learned potential PET-MAD, first guess at the structure, which DFT may not use (3 atoms): 11 s on 4 vCPUs (AMD EPYC).", "r²SCAN single point, 4 runs (3 atoms): from 8 s (200 k-points, spin-polarised) to 21 s (864 k-points, spin-polarised, light settings) on 4 vCPUs (Intel Xeon), summing to 50 s.", "r²SCAN relaxation (3 atoms, 864 k-points, 5 steps): 16 s on 4 vCPUs (Intel Xeon).", "r²SCAN relaxation (3 atoms, 4,800 k-points, 5 steps): 15 s on 16 vCPUs (Intel Xeon).", "r²SCAN single point with band energies (3 atoms, 972 k-points, bands at 387 k-points): 29 s on 4 vCPUs (Intel Xeon).", "Together these used 11 vCPU-minutes."]}}